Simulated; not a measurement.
{"step": "cyclo[CCH(O)CH2CH2CHCH]* + O* → cyclo[CCH(O)CH2CHCHCH]* + OH*", "face": "Ru(10-11)", "about": "Part of a network of reactions for the thermal atomic layer deposition of Ru on itself. The slab was cut from the crystal at rev-vdW-DF2's lattice (a = 2.711, c = 4.276 Å), and is 6.5 Å thick, with its lowest 50% of atoms held. In rev-vdW-DF2 its surface energy is 10% above that of the lowest face that was tried, (0001). In rev-vdW-DF2's tests of this slab with Cl, CO and an adatom, a finer k-mesh than the energies' moved an energy of adsorption by up to 0.02 eV (1.0%), a wider cell (where the site was the same) by 0.008 eV (0.4%), and more held layers by 0.09 eV (4.8%), where the percentages are of those energies' mean size.", "method": "Plane-wave PAW DFT in our DFT code. rev-vdW-DF2 made the structures and vibrations, from starts that learned potentials proposed, and r²SCAN+rVV10, optB88-vdW and RPBE are single points on those structures. optB88-vdW is close kin to rev-vdW-DF2, so their agreement shows little, and RPBE has no dispersion, so it binds large fragments too weakly. A star marks what is adsorbed. Each fragment is alone in its cell on a clean face, where a film that grows is crowded and rough. Energies are electronic, with no zero-point energy unless they say so. The slab is Ru56, with its lowest 28 atoms held, in a cell of 0.93 nm² by 25 Å, with a dipole correction. Its k-mesh is 2×2 shifted for structures and 3×3 for energies, which are extrapolated from a Gaussian smearing of 0.2 eV. Each energy had a search for lower electronic states. rev-vdW-DF2's also tested for a magnet, and the other methods have spin only where it found one. Wavenumbers are with the slab held still, so by the reduced mass the stretch of a bond to one of its atoms is too low, by up to about half where that atom is much the lighter. Reactants and products are each at their lowest found, and apart, from runs that aren't among those timed here. Atoms count as bonded within 1.22 times the sum of their covalent radii plus 0.1 Å, and hollows of different stacking aren't told apart.", "search": "The learned potential PET-MAD began 18 scans and 40 guesses with the bonds half made, and refined the lowest, which it also tried at 24 other places. Another learned potential climbed from 32 copies of the lowest tops. DFT tried 4 of the lowest paths, and a lower one may exist. Moves between sites and conformers are taken to be faster than the step. One calculator jumped between all these structures, which is the likely cause of any warning on its trajectory's energy.", "known_errors": ["Against 15 barriers of small molecules on Ru, Rh, Ir and NiAl, derived from measurements (three are those of functionals that match molecular beams, one of them RPBE), the mean absolute error was 0.41 eV (46% of the mean size) in rev-vdW-DF2, 0.50 (55%) in r²SCAN+rVV10, 0.35 (39%) in optB88-vdW and 0.16 (18%) in RPBE. On average rev-vdW-DF2 put the 7 from the gas 0.56 eV (77%) too low, the 5 splittings on the surface 0.29 eV (31%) too low and the 3 recombinations 0.28 eV (22%) too high. In rev-vdW-DF2, 29 differences between them of over 0.2 eV (0.87 on average) were 58% off, and 86% had the right sign. So rev-vdW-DF2 missed our pass mark (0.2 eV and 25%, with differences under 50% off and 85% right in sign). RPBE met it. Trends between faces are barely tested. No measured case had a halogen, a precursor or a large ligand, or was on Mo or a silicide.", "A random 162 steps were searched again on PET-MAD alone, about three times as hard and from another seed. In rev-vdW-DF2 its top was over 0.1 eV lower (about 14% of a typical barrier) in 24, and that much higher in 11. Only 10 of the lower ones were converged saddles that lead to the products, and those were at most 0.5 eV lower.", "As a test of the program alone, VASP made r²SCAN+rVV10 single points on the same structures for 1099 steps of smaller fragments without spin. Its barriers differed from our DFT code's by a mean 0.004 eV (0.6% of their mean size), and by at most 0.03."], "outcome": "The top is a saddle that was converged on DFT's forces, with a negative curvature along its mode. DFT relaxations from its two sides gave the structures before and after it. Those could stop at 0.05 eV/Å, so either may be a shelf and no true minimum.", "top_above_the_reactants_eV": {"rev-vdW-DF2": 1.45, "r²SCAN+rVV10": 1.53, "optB88-vdW": 1.41, "RPBE": 1.37, "range": "0.16 eV, 11% of their mean size (0.12 eV without RPBE)"}, "reaction_energy_eV": {"rev-vdW-DF2": 0.13, "r²SCAN+rVV10": 0.1, "optB88-vdW": 0.16, "RPBE": 0.28, "range": "0.18 eV, 107% of their mean size (0.06 eV without RPBE)", "signs": "agree"}, "rates": {"about": "By transition-state theory, at kT/h over the highest in free energy of the top and the two sides, with no tunnelling, diffusion or count of equivalent paths. Where two fragments meet, a constant is per site, and is to be multiplied by both coverages. The adsorbate's atoms vibrate harmonically on a rigid slab, with imaginary modes and those under 50 cm⁻¹ raised to that, which understates the entropy of what is loosely bound.", "°C": [200, 300, 400], "forward": {"rev-vdW-DF2_zero_point_change_to_the_top_eV": -0.09, "rev-vdW-DF2_prefactor_over_the_top_at_300_°C_per_s": "1.2e+13", "log10_rate_constant_per_s": {"rev-vdW-DF2": [-1.5, 1.1, 2.9], "r²SCAN+rVV10": [-2.4, 0.4, 2.3], "optB88-vdW": [-1.1, 1.5, 3.2], "RPBE": [-0.6, 1.8, 3.5], "range": [1.8, 1.4, 1.2], "range_without_RPBE": [1.3, 1.1, 0.9]}}, "backward": {"rev-vdW-DF2_zero_point_change_to_the_top_eV": -0.07, "rev-vdW-DF2_prefactor_over_the_top_at_300_°C_per_s": "7.3e+12", "log10_rate_constant_per_s": {"rev-vdW-DF2": [-0.5, 1.8, 3.5], "r²SCAN+rVV10": [-1.6, 0.9, 2.7], "optB88-vdW": [0.3, 2.5, 4.0], "RPBE": [2.0, 3.9, 5.2], "range": [3.6, 3.0, 2.5], "range_without_RPBE": [1.9, 1.6, 1.3]}}}, "in_rev-vdW-DF2": {"apart": {"cyclo[CCH(O)CH2CH2CHCH]*": "O to 2 Ru; C to 2 Ru (×2); C to 1 Ru; H to 1 Ru", "O*": "O to 3 Ru", "OH*": "O to 3 Ru", "cyclo[CCH(O)CH2CHCHCH]*": "O to 2 Ru; C to 2 Ru; C to 1 Ru (×3)"}, "along_the_path": {"before": {"eV_against_the_top_on_the_structures_mesh": -0.91, "parting_C9–H10_Å": 1.1, "forming_H10–O15_Å": 2.04, "bonded": "O to 2 Ru; C to 2 Ru; C to 1 Ru (×2); O to 3 Ru"}, "top": {"eV_against_the_top_on_the_structures_mesh": 0.0, "parting_C9–H10_Å": 1.45, "forming_H10–O15_Å": 1.17, "bonded": "O to 2 Ru; C to 2 Ru; C to 1 Ru; O to 3 Ru"}, "after": {"eV_against_the_top_on_the_structures_mesh": -0.29, "parting_C9–H10_Å": 2.05, "forming_H10–O15_Å": 0.99, "bonded": "O to 2 Ru (×2); C to 2 Ru; C to 1 Ru"}}, "at_the_top": {"bonds_to_the_slab_Å": {"O1–Ru(s)": [2.05, 2.12], "C4–Ru(s)": [2.04, 2.15], "C5–Ru(s)": [2.14], "O15–Ru(s)": [2.06, 2.07, 2.33]}, "own_bonds_Å": {"O1–C2": 1.44, "C2–C4": 1.53, "C4–C5": 1.46, "C5–C7": 1.44, "C7–C9": 1.41, "C2–C12": 1.54, "C9–C12": 1.52, "H10–O15": 1.17}, "bader_charge_e": -1.45, "bader_charges_e": {"O1": -0.97, "C2": 0.48, "C4": -0.3, "C5": -0.15, "C7": -0.07, "C9": -0.13, "C12": 0.04, "O15": -0.95}, "work_function_eV": {"clean": 5.2, "with_it": 4.28}, "d_band_centre_of_the_bonded_atoms_when_clean_eV": -1.38, "largest_move_of_a_slab_atom_Å": 0.14, "wavenumbers_cm-1": "1225i 104 134 161 195 247 309 329 335 361 432 473 517 533 563 574 628 757 798 839 844 872 918 944 967 995 1036 1104 1113 1141 1183 1199 1255 1270 1292 1298 1351 1410 1459 2809 2877 2906 2982 3008 3056", "structure_Å": "O1 0.00 0.00 1.49; C2 0.12 -1.16 2.34; H3 1.14 -1.10 2.76; C4 0.02 -2.45 1.53; C5 -0.91 -3.47 1.99; H6 -0.66 -4.55 1.99; C7 -2.13 -3.01 2.61; H8 -2.94 -3.72 2.73; C9 -2.23 -1.72 3.18; H10 -2.85 -0.83 2.22; H11 -3.03 -1.58 3.91; C12 -0.90 -1.05 3.48; H13 -0.45 -1.53 4.37; H14 -1.02 0.02 3.73; O15 -3.20 -0.15 1.35; Ru(s) 1.06 0.10 -0.26; Ru(s) -1.58 0.12 0.09; Ru(s) 1.06 -2.63 -0.21; Ru(s) -1.60 -2.66 0.13; Ru(s) -3.79 -1.26 -0.28; Ru(s) -3.80 1.46 -0.24"}}, "run_times": ["a search for a fragment's poses with the learned potential PET-MAD (70 atoms): 394 s on 16 vCPUs (Intel Xeon).", "a search for a step's saddles with the learned potential PET-MAD (71 atoms): 795 s on 16 vCPUs (AMD EPYC).", "rev-vdW-DF2 search for a saddle and its ends in our DFT code, with the learned potential PET-MAD choosing the steps, 2 runs (71 atoms): 322 to 1,365 s each on 16 vCPUs (AMD EPYC, Intel Xeon).", "rev-vdW-DF2 relaxation of a slab in our DFT code (56 atoms): 27 s on 16 vCPUs (AMD EPYC).", "rev-vdW-DF2 single point on a slab in our DFT code, with a search for lower electronic states, 3 runs (56 to 71 atoms): 19 to 534 s each on 16 vCPUs (AMD EPYC, Intel Xeon).", "r²SCAN+rVV10 single point on a slab in our DFT code, with a search for lower electronic states, 2 runs (56 to 71 atoms): 107 to 424 s each on 16 vCPUs (AMD EPYC, Intel Xeon).", "optB88-vdW single point on a slab in our DFT code, with a search for lower electronic states, 2 runs (56 to 71 atoms): 68 to 69 s each on 16 vCPUs (Intel Xeon).", "RPBE single point on a slab in our DFT code, with a search for lower electronic states, 2 runs (56 to 71 atoms): 29 to 47 s each on 16 vCPUs (AMD EPYC).", "searches for saddles and their ends with a learned potential, and not DFT (71 atoms): 13 s on one shared H100.", "rev-vdW-DF2 force constants of an adsorbate by finite differences in our DFT code, 3 runs (71 atoms): 695 to 1,571 s each on 16 vCPUs (AMD EPYC, Intel Xeon)."]}